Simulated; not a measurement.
{"formula": "BN", "space_group": "F-43m", "property": "point defect", "of": {"defect": "B on N's site"}, "method": {"name": "r²SCAN supercell at one k-point, searched from several starting structures in PBEsol, corrected for its size, and set against HSE06's band edges, with the energies of the states that are stable or nearly so from a larger supercell of 280 atoms", "program": "VASP 6.6.1, with our DFT code for the band edges and the permittivity, and pydefect 0.10.1 for the correction", "known_error": "This sort of defect wasn't checked systematically, but donors' levels deeper than 0.1 eV were 0.4 eV from measured ones on average, and anion vacancies' 0.6 eV, and localised holes were up to 0.8 eV too deep; formation energies were 0.5 eV off for Schottky and Frenkel pairs, nearly all in halides, and a like calculation of neutral oxygen vacancies was 0.8 eV off; those tests had no larger supercell."}, "notes": ["N₂ is taken as no richer than at 1000 K and 1 bar, and all else is at 0 K.", "The remaining notes are on the crystal's structure and ground state.", "The measured crystal that matches it was made under high pressure, and may be only metastable at normal pressure.", "A real form can lie above another if it is made at high pressure or temperature. DFT can also misrank two forms, as r²SCAN puts rutile above anatase, and hcp Co above bcc.", "The gap in r²SCAN is typically 20 to 30% too narrow, by our tests."], "caution": "Some of these results are doubtful; see the notes after them.", "values": {"host_band_gap_eV": 5.8, "stable_charges": [2, 1, 0, -1, -2], "transition_levels": [{"charges": "+2/+1", "above_valence_band_eV": 0.54, "below_conduction_band_eV": 5.26}, {"charges": "+1/0", "above_valence_band_eV": 1.6, "below_conduction_band_eV": 4.2}, {"charges": "0/-1", "above_valence_band_eV": null, "below_conduction_band_eV": null}, {"charges": "-1/-2", "above_valence_band_eV": 4.06, "below_conduction_band_eV": 1.74, "kind": "hole localised at the defect"}], "formation_energy_with_fermi_level_at_valence_band_top_eV": {"+2": 3.33, "+1": 3.87, "0": 5.47, "-1": 8.03, "-2": 12.08}, "formation_energy_with_fermi_level_in_mid_gap_eV": 5.13, "growth_for_these_energies": {"favours_the_defect": "most", "chemical_potentials_from_elements_at_0_K_eV": {"B": 0.0, "N": -2.64}, "in_equilibrium_with": ["elemental B"]}, "opposite_growth": {"chemical_potentials_from_elements_at_0_K_eV": {"B": -1.61, "N": -1.03}, "in_equilibrium_with": ["N₂ gas at 1000 K and 1 bar"], "adds_to_formation_energy_eV": 3.22}, "unpaired_electrons": {"+2": 0, "+1": 1, "0": 0, "-1": 1, "-2": 0}}, "structure": {"cell": {"a": 3.61}, "sites": [["B", "4a", 0, 0, 0], ["N", "4c", 0.25, 0.25, 0.25]], "relaxed_in": "r²SCAN", "starting_structure": "a measured one from the Crystallography Open Database"}, "ground_state": {"method": "r²SCAN", "program": "our DFT code", "energy_above_hull_meV_per_atom": 59, "magnetic_order": "none"}, "notes_on_the_results": {"notes": ["Charges from +2 to −2 were calculated, in a supercell of 128 atoms whose images lie 10.2 Å apart. There, at one mean-value k-point, away from Γ, VASP relaxed 13 defect structures with PBEsol, and then, with r²SCAN, the best at each charge that the defect held. A relaxation stops, often at its first step in the second functional, once it is predicted to gain under 4 meV more in the first or 8 meV in the second, and that gain is counted. One that runs out of steps may have up to 50 meV left. The size correction (after Kumagai and Oba) uses a static permittivity of 6.9.", "Aligned by the mean electrostatic potential, HSE06's valence-band top lies 0.70 eV below r²SCAN's, and its conduction-band bottom 0.12 eV above r²SCAN's, whose gap is 4.98 eV with the supercell's settings. Unless it is said below, a deep level stays put while those edges move, so its depth changes by that edge's shift.", "With r²SCAN, VASP also relaxed the states that are stable or nearly so in a larger supercell, of 280 atoms whose images lie 13.0 Å apart, and corrected them likewise. That changed their energies by +0.03 eV at +2, +0.10 eV at +1, +0.11 eV at 0, +0.02 eV at −1, +0.08 eV at −1 with the hole trapped and −0.14 eV at −2. The results include those changes, while the structures, the relaxation that follows a capture and any other state's energy are the first cell's. Counting from the valence-band top, the first cell alone gave (+2/+1) at 0.46 eV; (+1/0) at 1.59 eV; (0/−1) unsettled at 2.58 eV; (−1/−2) at 4.27 eV. A still larger cell might move (−1/−2) by up to as much again, either way.", "The level (0/−1) isn't settled, since if the localised hole comes out too deep, it comes out too near the valence band. The crossing (0/−2) doesn't depend on that, and lies 3.31 eV above the valence-band top. At the level (−1/−2) the hole is localised on and around one B (one with 4 B neighbours). Its energy is taken from the orbital that it empties, in the distorted cell with that orbital filled, since r²SCAN would spread it out, and moves with the valence-band top from r²SCAN to HSE06.", "At a charge of −2, it has 4 B at 1.58 Å, where N had 4 B at 1.56 Å. At a charge of 0, it has 3 B at 1.59 Å, where N had 4 B at 1.56 Å. At a charge of +1, with one unpaired electron and 54% of the atoms' spin on two B, it has 3 B at 1.60 to 1.73 Å, where N had 4 B at 1.56 Å. At a charge of +2, it has 2 B at 1.60 Å, where N had 4 B at 1.56 Å, and lies 0.3 Å off the site. At a charge of −1 the defect has the localised hole. 33% of its orbital is on one B, with 37% in all on two more B nearby. The first B's 4 bonds to B, of 1.58 Å, lengthen by between 0.00 and 0.08 Å.", "The following capture's numbers are only for information, and aren't settled, since the carrier is loosely trapped, and in GaN such a one's emission came out 0.8 eV too low. At a charge of −1 the defect can capture an electron from the conduction-band bottom, which frees 1.74 eV. The atoms then move, by 0.6 amu^½ Å in mass-weighted distance, and give 0.68 eV to phonons, so the emission peaks at 1.06 eV. Of that relaxation, 0.16 eV is the correction for the cell's size, mostly for the ions' polarisation beyond it. The motion and its forces are only those within the cell. By the forces that set off that motion, the phonons' mean energy is 132 meV, and so the Huang–Rhys factor is 5.1. That makes the band 0.70 eV wide at half its height in the cold, and 0.71 eV at 300 K. The two states' parabolas cross 0.42 eV up, which is the classical barrier to capture without light. Any error in HSE06's gap passes into these energies.", "These numbers aren't settled, and are only for information. Counted from the valence-band top, the runs put the level (0/−1) at 2.56 eV.", "The level (+2/+1) lies inside r²SCAN's own valence band, and would leave the gap if it moved with that edge to HSE06's. In GaN, two holes that spread as far over their neighbours as this one still came out about 0.2 eV too deep in the larger supercell. Only the nearest neighbours are listed, so longer bonds may be left out. HSE06 often makes so wide a gap too narrow, by a few tenths of an eV or, in the widest, by over 2 eV, so levels may lie further from one edge or both than is given, and one just inside the true gap may be missed. The edges' error also passes into the formation energies of charged states, and of those with a shallow or localised carrier.", "The remaining notes are on the crystal's structure and ground state.", "The crystal lies 59 meV per atom above another structure of this formula, a measured one (COD 9008997) in space group P6_3/mmc, whose strongest bonds, judged by their lengths, form layers."]}, "run_times": {"this_property": ["Our DFT code, r²SCAN single point (2 atoms, 9×9×9 k-mesh): 5 s on 4 vCPUs (AMD EPYC).", "Our DFT code, HSE06 single point with band energies (2 atoms, 432 k-points, bands at 1 k-point): 8 s on 16 vCPUs (AMD EPYC).", "Our DFT code, r²SCAN single point with band energies (2 atoms, 11×11×11 k-mesh, bands at 4 k-points): 2 s on 4 vCPUs (Intel Xeon 6975P-C).", "Our DFT code, r²SCAN DFPT Γ-point phonons, permittivity and Born charges with their ground state (2 atoms, 9×9×9 k-mesh, 9×9×9 k-mesh for the density and further k-points of its own for the field's response): 5 s on 4 vCPUs (Intel Xeon 6975P-C).", "pydefect, finite-size charge corrections, 24 runs: 2 to 6 s each on 4 vCPUs, summing to 62 s.", "Its runs, timed or not, include those on the perfect crystal, and any on an element, but not those behind its hull of competing phases."]}}